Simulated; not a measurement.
{"formula": "Fe2Pt2O7", "space_group": "Fd-3m", "property": "relaxed structure and formation energy", "method": {"name": "r²SCAN+U (U = 2.5 eV on Fe)", "program": "dft", "known_error": "On oxides and halides with a U in our tests, it missed measured formation enthalpies by 0.03 eV per atom and volumes by 1% on average. Its competing phases and elements may have used any of our builds. Put on one zero, their energies agreed within 0.13 meV per atom in nine of ten, but about one magnetic run in fifty ended in another state."}, "notes": ["A learned potential took the relaxation's first steps, and DFT finished it. No distortion of lower symmetry was looked for, except any that an order of spins or orbitals brings, so the crystal may be unstable against one.", "The values with spin–orbit coupling rest on a further run, with no atom moved and the spins started along c. All the others leave it out.", "The hull is built from a list of measured and predicted phases of these elements, in the same method. Most of those were relaxed by a learned potential and then loosely by DFT, which in a few left the potential's cell as it was.", "The energies of the metals with a U, and of O₂, F₂ and Cl₂, each have a shift that is fitted to measured formation enthalpies.", "A label such as O1 counts that element's sites, in the structure's order.", "The formation energy is relative to Fe's fitted energy, fcc Pt and O₂'s fitted energy.", "Our list of phases has no other structure of this formula, so none was compared.", "In our tests on oxides, the gap in r²SCAN with a U missed measured ones by 0.5 eV on average, and was about as often too wide as too narrow.", "r²SCAN+U can choose the wrong magnetic order, or give one to a crystal that really has none."], "values": {"formation_energy_eV_per_atom": -1.115, "energy_above_hull_meV_per_atom": 54, "band_gap_eV": 1.51, "gap_is_direct": true, "least_direct_gap_eV": 1.51, "density_g_per_cm3": 8.9, "volume_Å3_per_atom": 10.41, "magnetic_order": "antiferromagnetic", "kind_of_order_is_decided_in_this_method": true, "net_moment_μB_per_formula_unit": 0.0, "formation_energy_with_spin_orbit_eV_per_atom": -1.125, "band_gap_with_spin_orbit_eV": 1.43, "dimensions_of_bonding": 3, "is_polar": false, "nearest_neighbours_Å": {"Pt–O": 1.98, "Fe–O": 2.1}, "neighbours": {"Fe": "8 O (2 at 2.10 and 6 at 2.24 Å) [FeO₈ cube]", "Pt": "6 O at 1.98 Å", "O1": "4 Fe at 2.10 Å", "O2": "2 Pt at 1.98 Å (120° apart) and 2 Fe at 2.24 Å"}, "shortest_distances_of_other_pairs_Å": {"Fe–Fe": 3.43, "Fe–Pt": 3.43, "Pt–Pt": 3.43}, "lowest_mixture_of_other_formulas": [{"formula": "PtO2", "space_group": "Pnnm", "share_of_atoms": 0.545, "formation_energy_eV_per_atom": -0.724, "structure_is_from": "the Materials Project"}, {"formula": "Fe2O3", "space_group": "R-3c", "share_of_atoms": 0.455, "formation_energy_eV_per_atom": -1.703, "structure_is_from": "the Materials Project"}], "energy_above_that_mixture_meV_per_atom": 54}, "structure": {"origin_choice": 2, "cell": {"a": 9.713}, "sites": [["Fe", "16c", 0, 0, 0], ["Pt", "16d", 0.5, 0.5, 0.5], ["O", "8a", 0.125, 0.125, 0.125], ["O", "48f", 0.3978, 0.125, 0.125]], "relaxed_in": "r²SCAN+U (U = 2.5 eV on Fe)", "before_relaxation": {"source": "a calculated one from the Alexandria database", "space_group": "Fd-3m", "origin_choice": 2, "cell": {"a": 9.83}, "sites": [["Fe", "16c", 0, 0, 0], ["Pt", "16d", 0.5, 0.5, 0.5], ["O", "8a", 0.125, 0.125, 0.125], ["O", "48f", 0.3971, 0.125, 0.125]]}}, "notes_on_the_results": {"notes": ["Through its 8 O, Fe shares edges with 6 Fe and 6 Pt. Through its 6 O, Pt shares edges with 6 Fe, and corners with 6 Pt (Pt–O–Pt 120°).", "Occupations of the d shells' natural orbitals, out of 1 for each spin, with U = 2.5 eV on Fe: Fe, majority 1.00 × 2, 0.99 × 3 and minority 0.29, 0.19, 0.18, 0.05 × 2.", "The band gap is direct, at Γ."]}, "run_times": {"relaxation_and_ground_state": ["The learned potential PET-OMat, first guess at the structure, which DFT may not use (22 atoms): 10 s on 4 vCPUs (AMD EPYC).", "r²SCAN+U single point, 9 runs (spin-polarised): from 9 s (22 atoms, 3×3×3 k-mesh, light settings) to 35 s (44 atoms, 16 k-points, light settings) on 4 vCPUs (AMD EPYC), summing to 2.7 min.", "r²SCAN+U single point (22 atoms, 6×6×6 k-mesh, spin-polarised): 24 s on 16 vCPUs (AMD EPYC).", "r²SCAN+U relaxation, 2 runs (22 atoms, spin-polarised): 12 s (4×4×4 k-mesh, 4 steps) and 24 s (6×6×6 k-mesh, 5 steps) on 16 vCPUs (AMD EPYC).", "r²SCAN+U single point (22 atoms, 3×3×3 k-mesh, light settings): 7 s on 4 vCPUs (AMD EPYC).", "r²SCAN+U single point with band energies, 2 runs (22 atoms, 6×6×6 k-mesh, spin-polarised): 14 s (bands at 4 k-points) and 24 s (bands at 51 k-points) on 16 vCPUs (AMD EPYC).", "r²SCAN+U single point with band energies (22 atoms, 3×3×3 k-mesh, bands at 7 k-points, spin-polarised): 18 s on 4 vCPUs (AMD EPYC).", "r²SCAN+U+SOC single point with band energies (22 atoms, 3×3×3 k-mesh, bands at 7 k-points): 16 s on 16 vCPUs (AMD EPYC).", "Together these used 44 vCPU-minutes."]}}